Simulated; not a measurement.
{"property": "capture of carriers at a defect's level", "host": "monoclinic HfO₂", "formula": "HfO2", "space_group": "P2_1/c", "defect": "Ti on a site of Hf next to an interstitial O", "symbol": "Ti_Hf–O_i", "level": "(0/-1)", "method": "Every value is calculated by DFT, and not measured, in our plane-wave PAW DFT code. Each is under its method's name: the screened hybrid HSE06; DD-r²SCAN, which is r²SCAN with a share of 1/ε∞ = 0.22 of unscreened exact exchange; the middle-range hybrid HISS; or plain r²SCAN, whose gap is too narrow. The cell has 144 sites, on r²SCAN's lattice, with one mean-value k-point and smooth cutoffs centred on 510 eV (HSE06 and HISS) and 540 eV (DD-r²SCAN and r²SCAN). Each charge's start came from a search of many sites, shapes and spins in r²SCAN and HSE06, on an earlier build. HSE06 relaxed those starts. To find two states that a downhill path joins, one charge's structure is then given the other charge and relaxed. Each method relaxed both states at those spins, and followed each along the line through the minima, with closed shells kept unpolarised. Lower electronic states were searched for at both minima's structures, and not at the other points. The points take a looser SCF tolerance than the default, which moved a test's energy by under 0.2 meV. Where the carrier leaves its orbital on the defect, the difference of the two curves is extended as a straight line. Levels have Kumagai and Oba's correction (Phys. Rev. B 89, 195205), and count from that method's own band edges. The ions beyond the cell are added, as a second vibration that a point charge displaces, to the relaxation energies, Huang–Rhys factors, light, barriers and cross-sections. Cross-sections follow Alkauskas, Yan and Van de Walle (Phys. Rev. B 90, 075202), on each method's anharmonic curves. All take HSE06's electron–phonon coupling with the bands within 26 meV of the edge, uncorrected for the cell's charge, and a point charge's Sommerfeld factor at HSE06's harmonic mean mass. That analysis is by our own code. There is no spin–orbit coupling, dispersion term, vibrational entropy or narrowing of the gap by vibrations.", "lab_check": {"result": "This kind missed most of the marks that were set before it was compared with measurements. Only its levels passed. The figures are HSE06's, mostly for Si, Ge and GaN, and no gate oxide or silicon nitride was checked.", "levels": "Passed in HSE06 and DD-r²SCAN, and missed in the other two. 55 of 57 were found, and missed by 0.13 eV on average (10% of the gap), and by up to 0.67. DD-r²SCAN's missed by 0.13, HISS's by 0.18 and r²SCAN's by 0.28. Differences within a host missed by 0.14 eV, which is 90% of their mean size, though those over 0.2 eV had the right sign in 93% of pairs. The only three in oxides (Ga₂O₃ and ZnO) were all about 0.4 eV too shallow (34 to 71% of their depth). HSE06's gaps of GaN and AlN are 8% too narrow, and the other hybrids' 5 to 16% too wide. Oxides' gaps may be further off.", "relaxation_energies": "Missed. 20 were too large by 0.17 eV on average (53% of the measured mean), as an offset and not a factor, and the other hybrids' were larger still. In GaN about 0.07 eV of that comes from how the measured ones are defined. Changes within a host were good to 28%, and those over 0.1 eV had the right sign in 96% of pairs. Ten phonon energies were 37% too low, largely as they leave out the ions beyond the cell.", "light": "Missed. All 16 energies were too low, by 0.45 eV on average (17%; DD-r²SCAN's missed by 12% and HISS's by 11%) and by up to 1.3 in ZnO, though changes over 0.2 eV within a host all had the right sign. Ten widths in GaN were within 11% on average, but their order was unreliable.", "cross_sections": "Missed badly. 30 of 44 got a value. The 16 that release under three times their relaxation energy were off by a median factor of 10, and by up to 10⁵. The other 14 were off by a median factor of about 6,000, and by up to 10¹⁰ or more, nearly all too low, as were all 7 at attractive centres.", "barriers": "Missed. The cross-sections' own had a value for only 11, which missed by 0.02 eV on average, or as much as their size. Of the 16 classical barriers on the curves, 8 were under 0.1 eV, and the rest were 0.12 to 2.3 eV. So a high barrier or a small cross-section here doesn't show that the real capture is slow."}, "known_error": "A random sample, of 69 levels of 25 defects, was repeated in HSE06 in a cell about twice as large, at one k-point. In gaps over 2 eV the levels moved by 0.3% of the gap on average, the relaxation energies by 1.5% of their mean and the barriers by 5% of theirs. In narrower gaps those were 1.3%, 7% and 27%, the last mostly in a few cases. Cross-sections typically moved under twofold, but at worst by over 10⁵ (in Ge). By the later, fuller set of those repeats, about one in nine distances between the minima, and one in seven Huang–Rhys factors, moved by 10% or more. Searching 26 crossings in all coordinates changed their barriers by about 20% of their mean, and lowered 5 by over 0.1 eV. In a small cell, VASP's HSE06 repeated 172 sums of the two relaxation energies to 0.3% of their mean in the wider gaps, and to 0.5% in the narrower. In one more it ended in another electronic state, and was 55% higher. A barrier that rests on an extended curve is rough. Searching 61 defects again, with three times the random moves, found a lower state at 7 of their 183 stable charges (4%).", "definitions": "Q is the mass-weighted distance along the straight line from the higher charge's minimum (x = 0) to the lower's (x = 1). A charge's relaxation energy is its energy at the other's structure above its own minimum. Its phonon energy is from the cell's curvature along Q about that minimum, and its Huang–Rhys factor counts the phonons in its relaxation. A barrier on the curves is the least classical energy at which the two states meet, with the carrier at its band's edge. Tunnelling or a crossing off the line can make a real activation energy far lower, and a repulsive centre's field adds to it. Marcus's is (released − λ)²/4λ, for the mean relaxation energy λ, where the two are within twofold. A capture is inverted if it releases more than the final charge's relaxation energy. Light's energies are vertical ones, between the level and that band's edge. They're given where they lie in the gap and both charges keep the carrier on the defect, and don't show that it glows. A width is at half height, for a Gaussian. It takes one vibration along the line for all those in the cell, and so is narrower than they would give wherever soft and stiff ones both take part. A cross-section is for direct capture by many phonons alone, into one final structure, and is the coefficient over √(3kT/m), with the density-of-states mass. It leaves out capture through excited or hydrogen-like states, other vibrations, Auger capture and light, so a real one can be far larger. The carrier is taken to be in its band, though many oxides trap holes by themselves. A host's atom between the sites, with an empty site beside it, has sometimes just swung aside by about 1 Å, with its bonds whole. A small v is a vacancy.", "notes_with_values_in_HSE06_unless_they_name_another_method": ["In this host HSE06 traps a hole with no defect, about 0.11 eV from its band's edge. So a defect binds one only by as much as its level is deeper than that.", "Some of these results are doubtful; see the notes after them."], "band_gap_eV": {"HSE06": 5.72, "DD-r²SCAN": 6.58, "HISS": 6.58, "r²SCAN": 4.59}, "level_above_valence_band_eV": {"HSE06": 2.72, "DD-r²SCAN": 3.04, "HISS": 3.33, "r²SCAN": 1.76}, "distance_between_the_minima_u½Å": {"HSE06": 6.4, "DD-r²SCAN": 6.41, "HISS": 6.38, "r²SCAN": 6.56}, "longest_move_of_an_atom_Å": {"HSE06": 0.93, "DD-r²SCAN": 0.95, "HISS": 0.96, "r²SCAN": 0.94}, "part_of_each_relaxation_energy_from_ions_beyond_the_cell_eV": 0.28, "states": [{"charge": 0, "net_spin_μB": 0, "structure_in_HSE06": "One Ti lies on a 7-fold site of Hf, with 7 O at 1.86 to 2.35 Å. One O lies 0.76 Å from a 3-fold site of O, with 1 O at 1.45 Å and 3 Hf at 2.15 to 2.32 Å. Those two atoms are 4.25 Å apart.", "relaxation_energy_eV": {"HSE06": 2.79, "DD-r²SCAN": 2.9, "HISS": 3.31, "r²SCAN": 2.07}, "phonon_energy_meV": {"HSE06": 34, "DD-r²SCAN": 35, "HISS": 37, "r²SCAN": 32}, "Huang_Rhys_factor": {"HSE06": 76.0, "DD-r²SCAN": 79.0, "HISS": 86.0, "r²SCAN": 59.0}}, {"charge": -1, "net_spin_μB": 1, "structure_in_HSE06": "One O lies between the sites, with 5 O at 2.04 to 2.63 Å and 3 Hf at 2.12 to 2.31 Å. One Ti lies on a 7-fold site of Hf, with 7 O at 1.85 to 2.52 Å. Those two atoms are 3.61 Å apart.", "relaxation_energy_eV": {"HSE06": 2.1, "DD-r²SCAN": 2.14, "HISS": 1.78, "r²SCAN": 2.48}, "phonon_energy_meV": {"HSE06": 27, "DD-r²SCAN": 27, "HISS": 28, "r²SCAN": 26}, "Huang_Rhys_factor": {"HSE06": 71.0, "DD-r²SCAN": 72.0, "HISS": 57.0, "r²SCAN": 89.0}}], "electron_capture": {"reaction": "Ti_Hf–O_i(0) + e⁻ → Ti_Hf–O_i(-1)", "centre": "neutral", "energy_released_eV": {"HSE06": 3.0, "DD-r²SCAN": 3.54, "HISS": 3.25, "r²SCAN": 2.83}, "barrier_rests_on_an_extended_curve_in": "HSE06, DD-r²SCAN, HISS and r²SCAN", "barrier_on_the_curves_eV": {"HSE06": 0.07, "DD-r²SCAN": 0.03, "r²SCAN": 0.01}, "Marcus's_barrier_eV": {"HSE06": 0.03, "DD-r²SCAN": 0.1, "HISS": 0.05, "r²SCAN": 0.03}, "emitted_light_eV": {"HSE06": 0.89, "DD-r²SCAN": 1.4, "HISS": 1.47, "r²SCAN": 0.34}, "absorbed_light_that_frees_the_carrier_eV": {"DD-r²SCAN": 6.45, "HISS": 6.56}, "doubts_on_the_cross_section": "A value over 2.7e-14 cm² passes what s-wave scattering allows at 300 K, so it only shows that the capture is very fast.", "direct_multiphonon_cross_section_at_300_K_cm²": {"HSE06": 1.9e-15, "DD-r²SCAN": 9.8e-15, "HISS": 6.6e-16, "r²SCAN": 2.8e-14}, "its_range_among_the_hybrids_in_decades": 1.2, "in_HSE06": {"coupling_eV_per_u½Å": 0.02, "coupling_taken_at": "Ti_Hf–O_i(-1)", "Sommerfeld_factor_at_300_K": 1.0, "coefficient_at_300_K_cm³_per_s": 1.8e-08, "cross_section_cm²": {"150 K": 9.4e-16, "450 K": 2.6e-15}, "its_activation_energy_near_300_K_eV": 0.03}}, "hole_capture": {"reaction": "Ti_Hf–O_i(-1) + h⁺ → Ti_Hf–O_i(0)", "centre": "attractive", "energy_released_eV": {"HSE06": 2.72, "DD-r²SCAN": 3.04, "HISS": 3.33, "r²SCAN": 1.76}, "barrier_on_the_curves_eV": {"HSE06": 0.0, "DD-r²SCAN": 0.0, "HISS": 0.0, "r²SCAN": 0.04}, "Marcus's_barrier_eV": {"HSE06": 0.01, "DD-r²SCAN": 0.03, "HISS": 0.06, "r²SCAN": 0.03}, "emitted_light_eV": {"DD-r²SCAN": 0.13}, "absorbed_light_that_frees_the_carrier_eV": {"HSE06": 4.83, "DD-r²SCAN": 5.18, "HISS": 5.11, "r²SCAN": 4.24}, "no_cross_section": "No usable electron–phonon coupling was obtained."}, "agreement_between_methods": {"the_level_lies": {"in the gap's lower half": "HSE06, DD-r²SCAN and r²SCAN", "in the gap's upper half": "HISS"}, "the_lower_barrier_on_the_curves_is": {"the hole's": "HSE06 and HISS", "neither, within 0.05 eV or both too high": "DD-r²SCAN and r²SCAN"}, "the_electron's_capture_is": {"inverted": "HSE06, DD-r²SCAN, HISS and r²SCAN"}, "the_hole's_capture_is": {"not inverted": "HSE06 and r²SCAN", "inverted": "DD-r²SCAN and HISS"}, "range_of_λ_among_the_hybrids_as_percent_of_its_mean": 4}, "atoms_in_HSE06": {"orbital_that_takes_the_carrier": "By Löwdin's projections at x = 0.5 and one k-point, which can make like atoms differ, it has 44% on O1 (mostly p) and 43% on O2 (mostly p), and 1% on the half of the atoms that is furthest from the defect.", "bonds_and_near_distances_that_change_most_Å_from_0_to_-1": ["Hf3–O1 2.321 → 3.163", "Hf4–O1 3.023 → 2.312", "O2–O1 1.453 → 2.039", "O2–Hf2 2.406 → 2.222", "O9–Ti1 2.351 → 2.516", "Hf1–O2 2.258 → 2.120"], "columns": "atom | place at x = 0, in Å from the defect's middle | move to x = 1, in Å | moments at x = 0 and 1, in μB | Bader charges likewise", "nearest_atoms": ["O1 | -0.24 -0.43 -2.07 | 0.14 0.68 0.62 | 0.00 0.55 | -0.74 -0.99", "Ti1 | 0.24 0.43 2.07 | -0.02 -0.10 0.08 | 0.00 0.00 | 2.43 2.41", "O2 | 0.37 -1.48 -2.88 | -0.17 0.16 0.15 | 0.00 0.37 | -0.73 -1.13", "O3 | -0.81 -0.91 2.80 | -0.10 0.05 0.20 | 0.00 0.00 | -1.27 -1.26", "O4 | -1.28 1.56 1.81 | 0.06 -0.02 -0.03 | 0.00 0.00 | -1.29 -1.29", "O5 | -0.41 -0.20 0.36 | -0.16 -0.34 0.31 | 0.00 0.01 | -1.28 -1.26", "O6 | 0.97 1.90 3.43 | 0.02 0.00 0.02 | 0.00 0.00 | -1.38 -1.39", "O7 | 1.87 -0.59 1.12 | -0.03 0.05 0.01 | 0.00 0.00 | -1.38 -1.38", "Hf1 | 1.26 0.56 -3.24 | -0.10 -0.03 0.10 | 0.00 0.00 | 2.77 2.77", "Hf2 | 0.81 -1.65 -0.52 | -0.07 0.07 -0.07 | 0.00 0.00 | 2.77 2.77", "O8 | 1.49 -0.56 3.70 | -0.04 -0.01 0.00 | 0.00 0.00 | -1.38 -1.38", "Hf3 | -1.70 -2.11 -2.74 | -0.01 -0.02 -0.03 | 0.00 0.00 | 2.77 2.76", "O9 | 1.44 2.04 0.84 | 0.02 0.03 -0.02 | 0.00 0.00 | -1.39 -1.39", "O10 | -0.44 1.70 -3.55 | -0.04 0.00 0.00 | 0.00 0.00 | -1.35 -1.35", "Hf4 | -2.09 0.91 -0.09 | 0.18 -0.08 -0.04 | 0.00 0.01 | 2.77 2.79", "O11 | -0.91 2.38 -0.86 | -0.06 0.14 0.07 | 0.00 0.03 | -1.36 -1.34"]}, "curves_in_HSE06": {"columns": "x | Q in u½Å | the cell's energy in eV above its own minimum, of Ti_Hf–O_i(0) | of Ti_Hf–O_i(-1). Brackets mark a point that the curve leaves out, as one charge's electrons are changing their state there or before it, and a dash one that wasn't obtained.", "points": ["-0.57 | -3.62 | 2.617 | (4.432)", "-0.43 | -2.76 | 1.425 | (3.242)", "-0.30 | -1.91 | 0.630 | (2.448)", "-0.17 | -1.07 | 0.181 | (2.000)", "0.00 | 0.00 | 0.000 | (1.820)", "0.12 | 0.80 | 0.081 | (1.900)", "0.25 | 1.60 | 0.296 | (2.055)", "0.38 | 2.40 | 0.605 | 1.438", "0.50 | 3.20 | 0.972 | 0.907", "0.62 | 4.00 | 1.365 | 0.504", "0.75 | 4.80 | 1.758 | 0.222", "0.88 | 5.60 | 2.138 | 0.055", "1.00 | 6.40 | 2.505 | 0.000", "1.20 | 7.66 | 3.092 | 0.141", "1.41 | 9.01 | (3.669) | 0.580", "1.66 | 10.60 | – | 1.310", "1.98 | 12.66 | – | 2.825"]}, "host_crystal": {"primitive_cell_Å": ["5.1136 0.0000 -0.0068", "0.0000 5.1816 0.0000", "-0.8647 0.0000 5.2237"], "supercell_matrix": [[-1, 2, -1], [1, 2, 1], [2, -1, -1]], "nearest_image_Å": 12.4, "means_over_directions_in_r²SCAN": {"optical_permittivity": 4.55, "static_permittivity": 17.6, "mean_longitudinal_optical_phonon_meV": 83}, "masses_of_one_band_and_valley_in_HSE06": {"electron": {"density_of_states": 1.6, "harmonic_mean": 1.3}, "hole": {"density_of_states": 3.1, "harmonic_mean": 2.7}}}, "notes_on_the_results": {"notes_with_values_in_HSE06_unless_they_name_another_method": ["At the other charge's structure Ti_Hf–O_i(0) has a lower electronic state than the one whose values are given: by 0.18 eV in HSE06 (net spin 2 μB), 0.34 eV in DD-r²SCAN (net spin 2 μB), 0.34 eV in HISS (net spin 0 μB) and 0.19 eV in r²SCAN (net spin 2 μB).", "In Ti_Hf–O_i(0) the parts have moved apart.", "Ti_Hf–O_i(-1) is never the lowest charge (a negative U), by at least 0.31 eV: 0 and -2 are equal at 2.38 eV from the valence band's edge.", "In HSE06, DD-r²SCAN, HISS and r²SCAN the carrier changes its orbital on the defect between the minima. The curves keep to one orbital, so barriers beyond that change are less sure.", "In HSE06, DD-r²SCAN, HISS and r²SCAN an atom moves by over 0.6 Å, so one straight vibration describes the change only roughly."]}, "run_times": ["HSE06 relaxation and search for lower electronic states in our DFT code, 3 runs (145 atoms): 29 to 37 s each on one H100.", "HSE06 in our DFT code: both charges' relaxations, the points of both curves, and the searches for lower electronic states (145 atoms): 358 s on one H100.", "HSE06 relaxation of the perfect supercell, and band edges in the primitive cell, in our DFT code (144 atoms): 19 s on one H200.", "HSE06 electron–phonon couplings with the band edges in our DFT code (145 atoms): 149 s on one H100.", "DD-r²SCAN in our DFT code: both charges' relaxations, the points of both curves, and the searches for lower electronic states (145 atoms): 469 s on one H100.", "DD-r²SCAN relaxation of the perfect supercell, and band edges in the primitive cell, in our DFT code (144 atoms): 17 s on one H200.", "HISS in our DFT code: both charges' relaxations, the points of both curves, and the searches for lower electronic states (145 atoms): 551 s on one H100.", "HISS relaxation of the perfect supercell, and band edges in the primitive cell, in our DFT code (144 atoms): 49 s on one H200.", "r²SCAN in our DFT code: both charges' relaxations, the points of both curves, and the searches for lower electronic states (145 atoms): 1,822 s on 32 vCPUs (AMD EPYC 9755).", "r²SCAN relaxation of the perfect supercell, and band edges in the primitive cell, in our DFT code (144 atoms): 20 s on 32 vCPUs (AMD EPYC)."]}